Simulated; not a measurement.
{"formula": "V3CrGa2N2", "space_group": "P3m1", "property": "magnetocrystalline anisotropy and orbital moments", "method": {"name": "r²SCAN with spin–orbit coupling, in the projected form, by second variation, summed by tetrahedra, without the spins' canting", "program": "dft", "known_error": "On 20 ferromagnetic metals in our tests, given their measured structures and orders, it had the measured easy direction for 16 and the anisotropy constant within a factor of two for 10, but another order can reverse its sign. r²SCAN has no unique form for spins that can tilt. On 60 random magnets with small cells, in the DFT code but with smearing, older PAW data and coarser k-meshes, the spin–orbit part in its multicollinear form, which we trust less, differed from the projected form's by a median of 21%, and had the other sign for 6."}, "notes": ["The anisotropy is for 0 K, and includes the dipolar energy. We haven't tested the orbital moments against measurements.", "The remaining notes are on the crystal's structure and ground state.", "r²SCAN can give a metal moments that are too large, or that the real one lacks, and can choose the wrong order."], "caution": "The crystal's structure or ground state is in some doubt; see the notes after the results.", "values": {"anisotropy_constant_MJ_per_m3": 0.15, "anisotropy_energy_meV_per_magnetic_atom": 0.028, "easy_axis": "[243]", "hard_axis": "[0.50 1 −0.05]", "direction_is_clear_of_the_k_point_error": true, "orbital_moments_μB": {"spins along [243]": {"V1": -0.016, "V2": -0.005, "V3": -0.01, "Cr": -0.016}, "spins along a": {"V1": -0.021, "V2": -0.007, "V3": -0.011, "Cr": -0.015}}}, "structure": {"cell": {"a": 2.873, "c": 13.051}, "sites": [["V", "1a", 0, 0, 0], ["V", "1a", 0, 0, 0.3241], ["V", "1b", "1/3", "2/3", 0.4961], ["Cr", "1b", "1/3", "2/3", 0.8191], ["Ga", "1a", 0, 0, 0.6573], ["Ga", "1b", "1/3", "2/3", 0.162], ["N", "1c", "2/3", "1/3", 0.4093], ["N", "1c", "2/3", "1/3", 0.9058]], "relaxed_in": "r²SCAN", "starting_structure": "a calculated one from the Open Quantum Materials Database"}, "ground_state": {"method": "r²SCAN", "program": "dft", "energy_above_hull_meV_per_atom": 47, "magnetic_order": "antiferromagnetic"}, "notes_on_the_results": {"notes": ["In the calculated order, spins are opposed in 2/3 of the Cr–Cr pairs at 2.87 Å and in 2/3 of the V1–V1 pairs at 2.87 Å. An element's sites are numbered as they come in the structure. The real crystal's pattern can be another.", "Spin–orbit coupling is added to the collinear state by second variation. In r²SCAN the spin moments within atomic spheres are V1 ±1.21, V2 ±0.45, V3 ±0.82, Cr ±2.16 μB. The magnetic atoms are taken to be those of V1, V3 and Cr.", "The easiest direction is [243]. Spins along a cost 0.0285 meV per magnetic atom more, and along [0.50 1 −0.05], the hardest, 0.0474. The barrier between the first two is K = 0.147 MJ/m³, to within about 0.004 from the k-points and how they are summed. The order has less symmetry than the crystal, and this is for the domain whose spins are reversed by the shortest step along [110] and kept by that along a.", "In meV per magnetic atom, the energy along a less that along [243] is made of +0.0351 from spin–orbit coupling in second variation with smearing, +0.0000 from removing the smearing and −0.0066 from the dipolar fields between the atoms (without a sample's shape). Half the change in each element's spin–orbit energy is V +0.0128, Cr +0.0124, Ga +0.0099, N +0.0001. That splits what two elements cause together equally between them, and would add up to the first part if second order were exact.", "Orbital moments are means over a site's atoms, projected on orthogonalised (Löwdin) atomic orbitals, in second variation, and positive where parallel to the atom's spin.", "The dipolar part is summed over the spin density of the run without spin–orbit coupling. It leaves out each atom's field on itself, taking an atom to be all the points that lie nearest to it. With touching spheres as the atoms, it would be −0.0050 meV per magnetic atom, in place of −0.0066.", "In its projected form, r²SCAN sees the spin density only along the direction that is being tested, so a tilt of the spins away from that direction has no exchange field. Symmetry lets the spins cant when they lie along some of these directions. The projected form leaves out the energy of that canting, which can exceed the whole anisotropy, and reverse its sign.", "The finest k-mesh has 2,184 points. The directions' energies are summed on it by tetrahedra, which have no smearing but converge more slowly with the k-mesh. The density, the spin and orbital moments and the elements' shares have a Gaussian smearing of 0.1 eV. The PAW data and the cutoff, of 561 eV, are the defaults of the DFT code.", "The remaining notes are on the crystal's structure and ground state.", "In its magnetic order, a distortion strains the crystal by up to 1.2% and shifts atoms by up to 0.07 Å, which is averaged out in the structure that is given."]}, "run_times": {"this_property": ["r²SCAN single point (16 atoms, 273 k-points, spin-polarised): 44 s on 8 vCPUs (Intel Xeon).", "NumPy and SciPy, dipolar sum over the spin density: 4 s on 8 vCPUs (Intel Xeon).", "r²SCAN single point with force-theorem magnetic anisotropy, continued from the converged state (16 atoms, 273 k-points, 2,184-point k-mesh for the non-self-consistent bands, spin-polarised): 9.8 min on 8 vCPUs (Intel Xeon).", "Together these used 85 vCPU-minutes."]}}